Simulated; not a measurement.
{"formula": "C11H11F3N2O4S", "space_group": "P-1", "property": "spin–orbit splittings at the band edges", "method": {"name": "r²SCAN with spin–orbit coupling", "program": "dft", "known_error": "In our tests on 11 semiconductors with no atom heavier than tellurium, r²SCAN's split-off energies were typically 5% under the measured ones (in Carrier and Wei, arXiv:cond-mat/0403409), while its gaps are usually too narrow, and its spin splittings have had only one test against measurement (Sakano et al., arXiv:1205.3005)."}, "notes": ["The bands, and so the gap, were made self-consistent with spin–orbit coupling, with no atom moved.", "The crystal has an inversion, which with time reversal keeps every level twofold, so no band's spins are split.", "Coordinates of k are in the reciprocal axes of the conventional cell.", "The remaining notes are on the crystal's structure and ground state.", "In a crystal of molecules, the gap in r²SCAN+rVV10 was typically 35 to 45% narrower than by G₀W₀ in our tests."], "caution": "The crystal's structure or ground state is in some doubt; see the notes after the results.", "values": {"r²SCAN_gap_without_the_coupling_eV": 3.12, "r²SCAN_gap_with_the_coupling_eV": 3.12, "valence_top_at": "zone-boundary point k = (0, 0.5, 0)", "conduction_bottom_at": "near k = (0.19, 0.4, −0.04)", "valence_spin_splitting_meV": 0, "valence_spin_splitting_coefficient_α_eV_Å": 0, "conduction_spin_splitting_meV": 0, "conduction_spin_splitting_coefficient_α_eV_Å": 0}, "structure": {"cell": {"a": 5.932, "b": 10.158, "c": 11.248, "alpha": 75.42, "beta": 86.46, "gamma": 91.06}, "sites": [["C", "2i", -0.0022, 0.1555, 0.311], ["C", "2i", 0.0697, 0.9824, 0.6531], ["C", "2i", 0.0653, 0.9213, 0.3105], ["C", "2i", 0.1425, 0.8471, 0.994], ["C", "2i", 0.1959, 0.1971, 0.2396], ["C", "2i", 0.2644, 0.9642, 0.2389], ["C", "2i", 0.3085, 0.9367, 0.9255], ["C", "2i", 0.3523, 0.1495, 0.5561], ["C", "2i", 0.3547, 0.4755, 0.6642], ["C", "2i", 0.3334, 0.1017, 0.2024], ["C", "2i", 0.4587, 0.8582, 0.8738], ["H", "2i", -0.0043, 0.8611, 0.0501], ["H", "2i", 0.0164, 0.8143, 0.3367], ["H", "2i", 0.11, 0.7713, 0.661], ["H", "2i", 0.1043, 0.6323, 0.026], ["H", "2i", 0.2416, 0.2168, 0.496], ["H", "2i", 0.2417, 0.3049, 0.2124], ["H", "2i", 0.3232, 0.0449, 0.9149], ["H", "2i", 0.3686, 0.1831, 0.6401], ["H", "2i", 0.3674, 0.8888, 0.2109], ["H", "2i", 0.443, 0.64, 0.896], ["H", "2i", 0.517, 0.1489, 0.5086], ["O", "2i", 0.119, 0.4752, 0.8689], ["O", "2i", 0.2676, 0.012, 0.5853], ["O", "2i", 0.3372, 0.2739, 0.8606], ["O", "2i", 0.5297, 0.4882, 0.8655], ["N", "2i", 0.1885, 0.7223, 0.9834], ["N", "2i", 0.3778, 0.7286, 0.9106], ["S", "2i", 0.3312, 0.4207, 0.8337], ["F", "2i", 0.1753, 0.4325, 0.6163], ["F", "2i", 0.3713, 0.6115, 0.626], ["F", "2i", 0.4595, 0.5747, 0.379]], "relaxed_in": "r²SCAN+rVV10", "starting_structure": "a measured one from the Crystallography Open Database"}, "ground_state": {"method": "r²SCAN+rVV10", "program": "dft", "energy_above_hull_meV_per_atom": 292, "magnetic_order": "none"}, "notes_on_the_results": {"notes": ["Without the coupling, neither edge is a threefold level that lies clear of the other bands, so no split-off energy is given.", "The remaining notes are on the crystal's structure and ground state.", "Its volume ends 10% smaller and its cell's a ends 6% shorter than in the measured structure from which it began. The calculation leaves out thermal and zero-point expansion."]}, "run_times": {"this_property": ["r²SCAN single point, 2 runs (64 atoms): 6 s (16 k-points) and 29 s (72 k-points) on 16 vCPUs (AMD EPYC).", "r²SCAN single point with band energies, 2 runs (64 atoms, 16 k-points): 19 s (bands at 38 k-points) and 47 s (bands at 90 k-points) on 16 vCPUs.", "r²SCAN+SOC single point with band energies (64 atoms, 16 k-points, with a search for the band edges over many further k-points): 30 s on 16 vCPUs (AMD EPYC).", "Together these used 35 vCPU-minutes."]}}